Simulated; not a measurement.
{"formula": "HfTiO4", "space_group": "P2_12_12", "property": "large polarons", "method": {"name": "r²SCAN, by Fröhlich's model and Feynman's solution of it, from the band masses, the Born charges and the vibrations at Γ", "program": "dft", "known_error": "In our tests on six simple semiconductors and halides, the electrons' coupling lay within 20% of the value that follows from measurements in five (listed by Devreese, arXiv:cond-mat/0004497) and was half of it in CuCl (whose measured phonon we took from memory), and holes, edges of d or f bands and compounds of Pb, Bi or Po weren't tested."}, "notes": ["Spin–orbit coupling is left out. Where an edge is made of the levels of Hf, other than s levels, it can change that carrier's mass severalfold, and the other values change with the mass.", "Masses are in electron masses, at the polar phonons' energy from each band edge, and α is the Fröhlich coupling. The model leaves out short-range forces, which can trap a carrier whatever its α.", "Here k is in the reciprocal vectors of the cell that is given.", "The remaining notes are on the crystal's structure and ground state.", "In a wide-gap oxide of Ti, V, Nb, Ta, Mo or W, the gap in r²SCAN is typically 0 to 15% below the measured edge of absorption, by our tests."], "values": {"electron_frohlich_coupling": 5.09, "electron_polaron_binding_meV": null, "electron_polaron_mass_m_e": null, "hole_frohlich_coupling": null, "hole_polaron_binding_meV": null, "hole_polaron_mass_m_e": null, "mean_longitudinal_polar_phonon_meV": 83}, "structure": {"cell": {"a": 4.707, "b": 5.083, "c": 5.635}, "sites": [["Hf", "2a", 0, 0, 0.0805], ["Ti", "2b", 0, 0.5, 0.4276], ["O", "4c", 0.2192, 0.3393, 0.147], ["O", "4c", 0.2358, 0.8246, 0.3748]], "relaxed_in": "r²SCAN", "starting_structure": "a calculated one from the Materials Project"}, "ground_state": {"method": "r²SCAN", "program": "dft", "energy_above_hull_meV_per_atom": 44, "magnetic_order": "none"}, "notes_on_the_results": {"notes": ["ε∞ is 5.52 and ε₀ is 62.4, and 1/ε∞ − 1/ε₀, as a mean over directions, is 0.164. The longitudinal polar modes that screen most lie between 49 and 98 meV.", "Electrons, at Γ: the conductivity mass is 4.7, and α uses ⟨√m⟩² = 5.7. Summed over the polar modes, α is 5.09, and with a mean phonon of 83 meV the length √(ħ/2mω) is 2.8 Å. The polaron is bound by 454 meV, and its mass is 30. With the band's anisotropy, the coupling is taken to add to the polaron's mass as α = 5.88 would in a round band. By direction and band, the masses run from about 2.9 to 14 or more, so one mass stands for them only roughly. The polaron's binding and mass count as no value, and α is rough, since the length is too short for a model that treats the crystal as a continuum. Another valley at a point near k = (0, 0.46, 0), 0.06 eV further from the gap, is left out.", "Holes, at Γ: the conductivity mass is 2.5, and α uses ⟨√m⟩² = 2.9. Summed over the polar modes, α is 3.64, and with a mean phonon of 83 meV the length √(ħ/2mω) is 4.0 Å. The polaron is bound by 317 meV, and its mass is 6.1. So heavy a carrier, with so short a length, may really be a small polaron, which this model doesn't describe. None of these numbers for the holes counts as a value, since their band is so far from a parabola that the fitted conductivity mass may be far too light.", "The remaining notes are on the crystal's structure and ground state.", "Another structure of this formula, one from the Materials Project in space group P1, lies 15 meV per atom below the crystal."]}, "run_times": {"this_property": ["r²SCAN DFPT Γ-point phonons, permittivity and Born charges with their ground state (12 atoms, 72 k-points, further k-points of its own for the field's response): 53 s on 4 vCPUs (AMD EPYC 9R45).", "r²SCAN single point with band energies, 4 runs (12 atoms, 72 k-points): from 9 s (bands at 5 k-points) to 16 s (bands at 56 k-points) on 4 vCPUs (AMD EPYC), summing to 44 s.", "Together these used 6.5 vCPU-minutes."]}}